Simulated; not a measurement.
{"formula": "Dy6FeTe2", "space_group": "P-62m", "property": "electric field gradients and quadrupole couplings", "method": {"name": "r²SCAN+rVV10", "program": "our DFT code", "known_error": "In our tests on 74 crystals, none a known magnet or with a U, 83 quadrupole couplings lay typically 10% from the measured ones, but small ones can be far off, and in four salts with nearly degenerate d orbitals Fe's Mössbauer splittings were mostly 1.6 to 3 times too large."}, "notes": ["The gradients are for atoms at rest. Vzz is the tensor's principal value of largest size. A site's number counts its element's sites in the structure's order.", "Spin–orbit coupling is left out, which can move the gradients at and beside Te. In our tests it moved some heavy elements' by next to nothing, and Bi's in Bi₂Se₃ by over half.", "The gradients are those of the magnetic state, whose order, uneven filling of the orbitals or slight distortion can give a site a gradient or an asymmetry that the structure's symmetry forbids. Where it makes a site's atoms differ, the largest is given.", "In our tests on five metals of lanthanides with 4f in the core, each relaxed in both codes, our DFT code's and VASP's gradients at atoms other than the lanthanide and Pt differed by up to a quarter, and small ones and their asymmetries by more.", "The remaining notes are on the crystal's structure and ground state.", "Dy is calculated as trivalent, with its 4f electrons held in the core, so their moment and levels are left out. Its PAW file is pslibrary's, regenerated with an added f projector that was set by agreement with VASP.", "The ground state's values with spin–orbit coupling are our DFT code's without it, plus the changes that VASP finds in r²SCAN, since our DFT code can't add it with our PAW files that hold 4f electrons in the core.", "r²SCAN+rVV10 can give a metal moments that are too large, or that the real one lacks, and can choose the wrong order."], "caution": "Some of these results are doubtful; see the notes after them.", "values": {"sites": {"Dy1": {"Vzz_1e21_V_per_m2": null}, "Dy2": {"Vzz_1e21_V_per_m2": null}, "Fe": {"Vzz_1e21_V_per_m2": -0.61, "asymmetry": 0.0, "Vzz_axis": "along c"}, "Te": {"Vzz_1e21_V_per_m2": -7.12, "asymmetry": 0.0}}}, "structure": {"cell": {"a": 8.253, "c": 3.996}, "sites": [["Dy", "3f", 0.4004, 0, 0], ["Dy", "3g", 0.7622, 0, 0.5], ["Fe", "1a", 0, 0, 0], ["Te", "2d", "1/3", "2/3", 0.5]], "relaxed_in": "r²SCAN+rVV10", "starting_structure": "a measured one from the Crystallography Open Database"}, "ground_state": {"method": "r²SCAN+rVV10", "program": "our DFT code", "energy_above_hull_meV_per_atom": 2, "magnetic_order_without_4f_moments": "ferromagnetic"}, "notes_on_the_results": {"notes": ["In 10²¹ V/m², Vzz comes out as +6.93 (asymmetry 0.97) at Dy1 and −7.52 (asymmetry 0.05) at Dy2. That isn't given as a value, since the 4f electrons are frozen as a round shell, which leaves out their own gradient.", "At Fe, a coarser mesh of k-points changes the gradient by 9%.", "By Löwdin's projections, Fe's d orbitals hold 6.74 electrons, and dxy + dx²−y² − (dxz + dyz)/2 − dz² is −0.24, with z along the axis of Vzz. These counts move charge from anions to cations, so they compare only between sites with like neighbours, and to about 0.03 electron. A positive imbalance makes Vzz more positive, but uneven p orbitals, which aren't counted, often outweigh it.", "At Te, a coarser mesh of k-points may change the gradient by up to a quarter, or by 0.04 × 10²¹ V/m² where it is small.", "Where the asymmetry is near 1, Vzz's sign and axis say little."]}, "run_times": {"this_property": ["Our DFT code, r²SCAN+rVV10 single point with electric field gradients, 2 runs (9 atoms, spin-polarised): 73 s (1,024 k-points) and 1.8 min (2,100 k-points) on 16 vCPUs (AMD EPYC).", "Our DFT code, r²SCAN+rVV10 single point (9 atoms, 468 k-points, spin-polarised): 40 s on 16 vCPUs (AMD EPYC).", "Together these used 58 vCPU-minutes."]}}